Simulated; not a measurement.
{"formula": "SrPt2Zn", "space_group": "R-3m", "property": "optical response and colour of a metal", "method": {"name": "r²SCAN", "program": "dft", "known_error": "In our tests on 21 metals, its reflectance near 633 nm missed the measured one by 4 percentage points in the median, but by 19 to 28 in copper, TiN and AuAl₂, and in an earlier test by 38 in VN."}, "notes": ["The spectrum is that of independent particles, without local fields or spin–orbit coupling. The free electrons' damping isn't calculated, but taken as 0.1 eV. The transitions between bands are smeared by 0.1 eV, and their lifetimes, which would smooth peaks and dips, are left out.", "A reflectance is a flat surface's at normal incidence, and the colour is that of its mirror reflection in daylight. They and ε are means over polarisations. The film is free-standing and has that mean ε, and the sunlight is AM1.5G. The sphere is far smaller than the wavelength, and a value for a range is a mean over photon energy.", "The lowest plasmon is taken as the first energy at which ε₁ rises through zero with an ε₂ under 2, or under 5 if that zero is sharp. The strongest peak of energy loss can lie far higher. Over 8 eV ε₁ often grazes zero, so the plasmon can be many eV wide, and another zero could have counted. Its energy hasn't been tested against measurement."], "values": {"unscreened_plasma_energy_of_free_electrons_eV": 3.51, "least_unscreened_plasma_energy_over_polarisations_eV": 3.18, "polarisation_of_plasmon_and_onset": "along c", "lowest_plasmon_eV": 11.69, "interband_onset_eV": null, "reflectance_percent": {"450 nm": 52, "550 nm": 53, "633 nm": 51, "650 nm": 52}, "permittivity_at_633_nm": {"ε1": -1.1, "ε2": 17}, "interband_ε2": {"0.5 eV": 71, "0.75 eV": 48, "1 eV": 35, "1.25 eV": 24, "1.5 eV": 20, "2 eV": 17, "3 eV": 11, "5 eV": 5.1}, "plasmonic_quality_−ε1/ε2_at_633_nm": 0.06, "colour_CIELAB": {"L*": 77, "a*": -1, "b*": 0, "C*": 1}, "sunlight_absorbed_by_an_opaque_piece_percent": 41, "daylight_through_a_10_nm_film_percent": 27, "width_of_hyperbolic_range_eV": 0.0, "absorption_of_a_small_sphere_in_water_um2_per_um3": {"400 to 700 nm": 19, "700 to 1350 nm": 5.5}, "mean_interband_ε2_from_800_to_2500_nm": 37}, "structure": {"cell": {"a": 5.642, "c": 24.8}, "sites": [["Sr", "3a", 0, 0, 0], ["Sr", "6c", 0, 0, 0.1393], ["Pt", "18h", 0.1665, 0.8335, 0.2525], ["Zn", "3b", 0, 0, 0.5], ["Zn", "6c", 0, 0, 0.3329]], "relaxed_in": "r²SCAN", "starting_structure": "a guess, made by putting other elements into another crystal's structure, and relaxing or resizing it with learned potentials"}, "ground_state": {"method": "r²SCAN", "program": "dft", "energy_above_hull_meV_per_atom": 0, "magnetic_order": "none"}, "notes_on_the_results": {"notes": ["The free electrons' plasma energy is 3.51 eV (3.2 across c and 4.1 along c). The plasmon is given for light polarised along c, where the crystal conducts best. That polarisation's ε₁ first rises through zero at 2.01 eV, but with an ε₂ of 8.8 that is too damped to count as a plasmon. The lowest zero that is sharp, or has little loss, is the plasmon at 11.69 eV.", "For light polarised along c, the ε₂ of the transitions between bands is already over 1 at 0.3 eV, the lowest energy that is looked at, so no onset is given. A clear window, in which it stays under 1 just above the plasmon, is looked for only where the plasmon lies under 5 eV.", "At 633 nm, by axis, ε is −1.1 + 22i across c and −1.1 + 8.3i along c. Depending on the polarisation, it reflects 56% across c and 42% along c, a contrast of 14 points.", "The absorption of a small sphere of it in water has no strong, clear peak between 0.5 and 5 eV, but rises to 70 μm² per μm³ by 5 eV. The sphere's plasmon needs ε₁ near −3.5 and a small ε₂.", "From 6.52 eV to 7.86 eV, ε₁ is negative for one polarisation and positive for another, and that is the widest of several such stretches. But to count as hyperbolic it has to be larger in size than ε₂ in both, and no such range is 0.05 eV wide. Within that stretch it comes nearest at 7.12 eV, where ε is 0.87 + 3.9i across c and −0.88 + 3.3i along c."]}, "run_times": {"this_property": ["r²SCAN single point with independent-particle optics (12 atoms, 256 k-points, 200 bands, k·p interpolation between the k-points): 2.0 min on 4 vCPUs (AMD EPYC)."]}}